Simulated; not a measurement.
{"formula": "BaNd2Mn2O7", "space_group": "I4/mmm", "property": "pair of antisites", "of": {"defect": "Ba and Nd on each other's sites", "charge": 0}, "method": {"name": "r²SCAN+U (U = 1.7 eV on Mn) supercell, relaxed in a fixed cell", "program": "our DFT code", "known_error": "It wasn't checked against measurement; in our tests larger cells changed it by up to 0.52 eV, and may change it by more where the two atoms aren't neighbours or leave their sites."}, "notes": ["Two nearby atoms of unlike elements, from among Ba, Mn and Nd, were exchanged in a ferromagnetic supercell of 108 atoms that repeats every 11.7 Å, and all atoms were relaxed in the fixed cell.", "The remaining notes are on the crystal's structure and ground state.", "Nd is calculated as trivalent, with its 4f electrons held in the core, so their moment and levels are left out. Its PAW file is pslibrary's, regenerated with an added f projector that was set by agreement with VASP.", "r²SCAN+U can choose the wrong magnetic order, or give one to a crystal that really has none."], "caution": "Some of these results are doubtful; see the notes after them.", "structure": {"cell": {"a": 3.91, "c": 20.527}, "sites": [["Ba", "2a", 0, 0, 0], ["Nd", "4e", 0, 0, 0.1819], ["Mn", "4e", 0, 0, 0.4005], ["O", "2b", 0, 0, 0.5], ["O", "4e", 0, 0, 0.2942], ["O", "8g", 0, 0.5, 0.1077]], "relaxed_in": "r²SCAN+U (U = 1.7 eV on Mn)", "starting_structure": "a calculated one from the Materials Project"}, "values": {"energy_to_exchange_two_nearby_atoms_eV": 0.96}, "ground_state": {"method": "r²SCAN+U", "program": "our DFT code", "energy_above_hull_meV_per_atom": 6, "magnetic_order_without_4f_moments": "ferromagnetic", "kind_of_order_is_decided_in_this_method": false}, "notes_on_the_results": {"notes": ["The cheapest pair is Ba–Nd (3.73 Å), whose exchange takes 0.96 eV.", "The mean distance to the atoms that were nearest to each site goes from 2.89 to 2.80 Å with Nd on Ba's site (12 O, which end at 2.56 to 3.12 Å) and from 2.44 to 2.62 Å with Ba on Nd's site (5 O, which end at 2.43 to 2.66 Å). Those atoms are each site's nearest before the swap, and needn't be so afterwards.", "With a U, electrons can settle in several states. Those beside the swap weren't fully searched, and no start moved an electron between atoms, so a lower state may have been missed.", "One Mn lies 8.2 Å away, about as far as the supercell reaches, yet its bond to one O, which is 6.5 Å from the defect, goes from 2.04 to 2.15 Å. So the distortion may be that of the defect and its copies together, and a lone one's may differ. A learned potential (PET-OMat) finds the crystal itself ready to distort, which may be its own error, so DFT started from the undistorted crystal. Other minima weren't looked for, and one may be lower. Also relaxed: Mn–Nd (3.24 Å), 1.96 eV higher; Ba–Mn (3.44 Å), 4.34 eV higher. That comparison is only on the relaxation's coarser k-points.", "The remaining notes are on the crystal's structure and ground state.", "The magnetic order is undecided, since the lowest states are too close to rank with confidence.", "The Mn ions lie on a symmetry axis and, by a rough count from the net moment, may have their d level partly filled, and no run started from a Jahn–Teller distortion that alternates from ion to ion. So r²SCAN+U could have missed a gap that needs such a distortion, or an order of the orbitals or charges.", "The crystal comes out as a metal with its U, which suits insulators: a U favours moments, and an order of charges or orbitals that would open a gap can be missed."]}, "run_times": {"this_property": ["The learned potential PET-OMat, relaxations of a supercell with an antisite pair (108 atoms, 3 defect positions): 47 s on 16 vCPUs (AMD EPYC).", "Our DFT code, r²SCAN+U relaxation in a fixed cell, 6 runs (108 atoms, 16 k-points, spin-polarised): from 2.6 min (6 steps) to 8.8 min (12 steps) on 16 vCPUs, summing to 30 min.", "Our DFT code, r²SCAN+U single point, 4 runs (spin-polarised): from 17 s (12 atoms, 1,125 k-points) to 5.5 min (108 atoms, 5×5×5 k-mesh) on 16 vCPUs (AMD EPYC), summing to 12 min.", "Our DFT code, r²SCAN+U single point (12 atoms, 144 k-points, spin-polarised): 16 s on 4 vCPUs (AMD EPYC).", "Together these used 11 vCPU-hours.", "Its runs, timed or not, include those on the perfect crystal."]}}